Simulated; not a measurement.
{"formula": "MgZr7", "space_group": "Fm-3m", "property": "plasma frequency and Fermi velocity", "method": {"name": "r²SCAN", "program": "The DFT code and BoltzTraP2 26.3.1", "known_error": "In our tests on 28 metals, its plasma frequencies missed the measured ones by 13% in the median and were mostly too high, most of all in the magnets Fe and FeSn, at 1.7 and 2.6 times the measured."}, "notes": ["BoltzTraP2 interpolated the bands from 286 irreducible k-points. The sums over the Fermi surface are at 300 K, without spin–orbit coupling. The plasma frequency is Drude's, unscreened. All electrons are taken to have one mean free path λ, which isn't calculated. Correlations that make electrons heavier are left out."], "structure": {"cell": {"a": 9.037}, "sites": [["Mg", "4a", 0, 0, 0], ["Zr", "4b", 0.5, 0.5, 0.5], ["Zr", "24d", 0, 0.25, 0.25]], "relaxed_in": "r²SCAN", "starting_structure": "a calculated one from the Alexandria database"}, "values": {"plasma_frequency_eV": 3.84, "rms_fermi_velocity_1e5_m_per_s": 2.77, "resistivity_times_mean_free_path_1e-16_ohm_m2": 10.2}, "ground_state": {"method": "r²SCAN", "program": "dft", "energy_above_hull_meV_per_atom": 101, "magnetic_order": "none"}, "notes_on_the_results": {"notes": ["On their own k-mesh, these sums have 1.69 states per eV and atom at the Fermi level."]}, "run_times": {"this_property": ["r²SCAN single point with band energies, 3 runs (8 atoms, 6×6×6 k-mesh): from 8 s (bands at 22 k-points) to 16 s (bands at 120 k-points) on 4 vCPUs (AMD EPYC), summing to 36 s.", "r²SCAN single point with band energies, 4 runs (8 atoms, 6×6×6 k-mesh): from 10 s (bands at 286 k-points) to 11 s (bands at 320 k-points) on 16 vCPUs (AMD EPYC), summing to 42 s.", "BoltzTraP2, band interpolation and Boltzmann transport, 4 runs (8 atoms, 9 bands): from 5 s (22 irreducible k-points) to 8 s (286 irreducible k-points) on 4 vCPUs (AMD EPYC), summing to 23 s.", "Together these used 15 vCPU-minutes."]}}